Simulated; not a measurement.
{"series": "Core levels of the products of the adsorption of compounds of Mo on bare AlN(10-10)", "what_changes": "the ligands", "about": "These values are gathered from the members' own records, and the series may have further members that aren't given here. A pair of members is compared in the methods that have both. The methods disagree on it if two put it in opposite orders, each by more than any stated margin, and it's otherwise too close to tell if one is within that margin. Signs are counted likewise. A percentage is null where the mean size is within the margin. Agreement between methods doesn't show that they're right.", "quantities": [{"quantity": "shift from the substrate's own line, of a surface atom that the species has changed, in eV", "methods_and_checks": ["Plane-wave PAW DFT in VASP 6.6.1, as the difference of total energies with and without a core hole, corrected on a surface for the hole's periodic images. Each functional takes the same structure, which r²SCAN+rVV10 in our DFT code relaxed, mostly from a learned potential's proposal. Each element's binding energies are tied to one measured line, so the functionals' agreement on their size shows little, and it's their changes between members that test them. The runs have a frozen core, and on our test molecules r²SCAN's 2p shifts of Al, Si, P and S were on average 6 to 7% larger than all-electron PySCF's, by up to 0.6 eV, and some metals' were off by as large a share or more. A small shift whose initial- and final-state parts nearly cancel can be off by a larger one. A member with unlike atoms of an element gives the sort that its note names. Unless the quantity names an element, that atom can be of another element from one member to the next, as the one that binds comes first. Outside metals each face has its own zero, its vacuum level, so a change of binding energy between faces includes that of their potentials, and spectra wouldn't show it as it stands. Members can differ in their site and coverage, and their own records have the known errors."], "members": [{"member": "MoO2Cl2", "note": "2p3/2 of surface Al bonded to 3 N, and to O of the species; its sort is unchecked against measurements", "r²SCAN": 0.81, "HSE06": 0.83, "PBEsol": 0.77}, {"member": "MoF6", "note": "2p3/2 of surface Al bonded to 3 N, and to F of the species; the mean of 1 at -0.20 and 4 at 0.57 in r²SCAN; its sort is unchecked against measurements", "r²SCAN": 0.42, "HSE06": 0.45, "PBEsol": 0.4}], "agreement": {"margin": 0.1, "all methods": {"on_each_member's_sign": {"agree": 2, "disagree": 0}, "on_each_pair's_order": {"agree": 1, "disagree": 0}}, "HSE06 against r²SCAN": {"on_each_member's_sign": {"agree": 2, "disagree": 0}, "on_each_pair's_order": {"agree": 1, "disagree": 0}, "mean_difference": 0.025, "mean_absolute_difference_as_percent_of_the_mean_size": 4.1, "mean_absolute_difference_in_changes_between_members_as_percent_of_their_mean_size": 2.6}, "PBEsol against r²SCAN": {"on_each_member's_sign": {"agree": 2, "disagree": 0}, "on_each_pair's_order": {"agree": 1, "disagree": 0}, "mean_difference": -0.03, "mean_absolute_difference_as_percent_of_the_mean_size": 4.9, "mean_absolute_difference_in_changes_between_members_as_percent_of_their_mean_size": 5.1}}}]}